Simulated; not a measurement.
{"formula": "TiV4Al5", "space_group": "P4/mmm", "property": "relaxed structure and formation energy", "method": {"name": "r²SCAN", "program": "dft", "known_error": "On magnetic metals in our tests, it missed measured formation enthalpies by 0.08 eV per atom and volumes by 2% on average. Its competing phases and elements may have used any of our builds. Put on one zero, their energies agreed within 0.13 meV per atom in nine of ten, but about one magnetic run in fifty ended in another state."}, "notes": ["A learned potential took the relaxation's first steps, and DFT finished it. No distortion of lower symmetry was looked for, except any that an order of spins or orbitals brings, so the crystal may be unstable against one.", "In our tests the cohesive energies of 22 transition metals missed by 0.4 eV per atom on average, and a compound carries its elements' errors in proportion.", "The states at the Fermi level are averaged over about 0.1 eV.", "A label such as V1 counts that element's sites, in the structure's order.", "The formation energy is relative to ω-Ti (lower in r²SCAN than its usual form), bcc V and fcc Al.", "Our list of phases has no other structure of this formula, so none was compared."], "caution": "Some of these results are doubtful; see the notes after them.", "structure": {"cell": {"a": 2.709, "c": 20.119}, "sites": [["Ti", "1a", 0, 0, 0], ["V", "2g", 0, 0, 0.2015], ["V", "2g", 0, 0, 0.4029], ["Al", "1d", 0.5, 0.5, 0.5], ["Al", "2h", 0.5, 0.5, 0.1042], ["Al", "2h", 0.5, 0.5, 0.3022]], "relaxed_in": "r²SCAN", "before_relaxation": {"source": "a calculated one from the Alexandria database", "space_group": "P4/mmm", "cell": {"a": 2.705, "c": 20.037}, "sites": [["Ti", "1a", 0, 0, 0], ["V", "2g", 0, 0, 0.2038], ["V", "2g", 0, 0, 0.4014], ["Al", "1d", 0.5, 0.5, 0.5], ["Al", "2h", 0.5, 0.5, 0.1058], ["Al", "2h", 0.5, 0.5, 0.3026]]}}, "values": {"formation_energy_eV_per_atom": -0.318, "energy_above_hull_meV_per_atom": 54, "cohesive_energy_eV_per_atom": 4.45, "band_gap_eV": 0.0, "states_at_fermi_level_per_eV_per_atom": 0.49, "unenhanced_sommerfeld_coefficient_mJ_per_K2_per_mol_of_atoms": 1.16, "density_g_per_cm3": 4.35, "volume_Å3_per_atom": 14.76, "magnetic_order": "antiferromagnetic", "kind_of_order_is_decided_in_this_method": true, "net_moment_μB_per_formula_unit": 0.0, "dimensions_of_bonding": 3, "is_polar": false, "nearest_neighbours_Å": {"Al–Al": 2.71, "Ti–Ti": 2.71, "V–V": 2.71}, "neighbours": {"Ti": "4 Ti at 2.71 Å and 8 Al at 2.84 Å [cuboctahedron]", "V1": "4 V at 2.71 Å and 8 Al (4 at 2.74 and 4 at 2.79 Å) [cuboctahedron]", "V2": "4 V at 2.71 Å and 8 Al (4 at 2.74 and 4 at 2.79 Å) [cuboctahedron]", "Al1": "4 Al at 2.71 Å and 8 V at 2.74 Å [cuboctahedron]", "Al2": "4 Al at 2.71 Å, 4 V at 2.74 Å and 4 Ti at 2.84 Å [cuboctahedron]", "Al3": "4 Al at 2.71 Å and 8 V at 2.79 Å [cuboctahedron]"}, "lowest_mixture_of_other_formulas": [{"formula": "VAl", "space_group": "P2_1/m", "share_of_atoms": 0.5, "formation_energy_eV_per_atom": -0.351, "structure_is_from": "OQMD"}, {"formula": "TiAl2", "space_group": "I4_1/amd", "share_of_atoms": 0.3, "formation_energy_eV_per_atom": -0.471, "structure_is_from": "the Materials Project"}, {"formula": "V3Al", "space_group": "Fm-3m", "share_of_atoms": 0.2, "formation_energy_eV_per_atom": -0.278, "structure_is_from": "our own calculations"}], "energy_above_that_mixture_meV_per_atom": 54}, "notes_on_the_results": {"notes": ["The hull is built from a list of measured and predicted phases of these elements, in the same method. Most of those were relaxed by a learned potential and then loosely by DFT, which in a few left the potential's cell as it was. Where a further search of such a phase's structure and magnetic order ended lower and lowers the hull, that result counts.", "Only some starts reach its moments, and DFT often gives such a metal moments that the real one lacks, so this one's may not be real."]}, "run_times": {"relaxation_and_ground_state": ["The learned potential PET-OMat, first guess at the structure, which DFT may not use (10 atoms): 9 s on 4 vCPUs (AMD EPYC).", "r²SCAN single point, 11 runs: from 8 s (10 atoms, 242 k-points, light settings) to 31 s (20 atoms, 121 k-points, spin-polarised, light settings) on 4 vCPUs, summing to 3.0 min.", "r²SCAN single point, 7 runs (spin-polarised): from 13 s (20 atoms, 162 k-points, light settings) to 55 s (40 atoms, 324 k-points) on 16 vCPUs (AMD EPYC), summing to 3.1 min.", "r²SCAN relaxation (10 atoms, 256 k-points, 4 steps): 19 s on 4 vCPUs (Intel Xeon).", "r²SCAN relaxation, 5 runs: from 10 s (10 atoms, 676 k-points, 4 steps) to 49 s (40 atoms, 121 k-points, spin-polarised, 6 steps) on 16 vCPUs, summing to 1.9 min.", "r²SCAN single point with band energies (20 atoms, 648 k-points, bands at 92 k-points, spin-polarised): 38 s on 16 vCPUs (AMD EPYC).", "Together these used 1.7 vCPU-hours."]}}